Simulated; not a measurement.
{"formula": "BiMg30NiO32", "space_group": "Pmmm", "property": "magnetic ground state among collinear orders", "method": {"name": "r²SCAN+U (U = 2.4 eV on Ni)", "program": "dft", "known_error": "On oxides and halides with a U in our tests, it told rightly whether a magnet has a net moment or is an antiferromagnet in 158 of 184, missed measured ordered moments by 0.3 μB on average, and gave an order to 10 of 11 that really have none. Its competing phases and elements may have used any of our builds. Put on one zero, their energies agreed within 0.13 meV per atom in nine of ten, but about one magnetic run in fifty ended in another state."}, "notes": ["The moments are spins alone, and a site's is that within a sphere whose radius is about 0.4 of its atom's shortest bond.", "The values with spin–orbit coupling rest on a further run, with no atom moved and the spins started along c. All the others leave it out.", "In our tests on oxides, the gap in r²SCAN with a U missed measured ones by 0.5 eV on average, and was about as often too wide as too narrow.", "With spin–orbit coupling a gap in r²SCAN+U is usually too narrow, so it needn't be nearer the real one than the gap without.", "With a U, an order of the d orbitals can distort a crystal far more than it really does."], "caution": "Some of these results are doubtful; see the notes after them.", "values": {"magnetic_order": "ferromagnetic", "kind_of_order_is_decided_in_this_method": false, "net_moment_μB_per_formula_unit": 1.0, "magnetisation_T": 0.019, "site_moments_μB": {"Ni": 0.93}, "with_spin_orbit": {"sizes_of_spin_moments_μB": {"Ni": 0.93}, "net_spin_moment_μB_per_formula_unit": 1.0}, "without_it_on_the_same_k_points": {"sizes_of_spin_moments_μB": {"Ni": 0.93}, "net_spin_moment_μB_per_formula_unit": 1.0}}, "structure": {"cell": {"a": 8.484, "b": 8.522, "c": 8.53}, "sites": [["Bi", "1a", 0, 0, 0], ["Mg", "1b", 0.5, 0, 0], ["Mg", "1c", 0, 0, 0.5], ["Mg", "1d", 0.5, 0, 0.5], ["Mg", "1e", 0, 0.5, 0], ["Mg", "1g", 0, 0.5, 0.5], ["Mg", "1h", 0.5, 0.5, 0.5], ["Mg", "4u", 0, 0.2585, 0.2568], ["Mg", "4v", 0.5, 0.2539, 0.2486], ["Mg", "4w", 0.2584, 0, 0.257], ["Mg", "4x", 0.2546, 0.5, 0.2494], ["Mg", "4y", 0.2614, 0.2601, 0], ["Mg", "4z", 0.252, 0.2519, 0.5], ["Ni", "1f", 0.5, 0.5, 0], ["O", "2i", 0.2656, 0, 0], ["O", "2j", 0.2511, 0, 0.5], ["O", "2k", 0.2451, 0.5, 0], ["O", "2l", 0.2474, 0.5, 0.5], ["O", "2m", 0, 0.2665, 0], ["O", "2n", 0, 0.2517, 0.5], ["O", "2o", 0.5, 0.2368, 0], ["O", "2p", 0.5, 0.2478, 0.5], ["O", "2q", 0, 0, 0.2671], ["O", "2r", 0, 0.5, 0.253], ["O", "2s", 0.5, 0, 0.2549], ["O", "2t", 0.5, 0.5, 0.2669], ["O", "8A", 0.2491, 0.2493, 0.2491]], "relaxed_in": "r²SCAN+U (U = 2.4 eV on Ni)", "starting_structure": "a calculated one from the Materials Project"}, "ground_state": {"method": "r²SCAN+U", "program": "dft", "energy_above_hull_meV_per_atom": 81}, "notes_on_the_results": {"notes": ["The crystal's structure is within 0.1 Å of space group P4/mmm.", "The crystal's relaxation began in space group P4/mmm with 64 atoms in the primitive cell, and didn't keep that symmetry.", "The magnetic order is undecided, since the lowest states are too close to rank with confidence. One of them has opposed spins and no net moment, and the values are for another. The spins lie 8.5 Å or more apart and hardly couple, so they would be paramagnetic at all but the lowest temperatures.", "This is the lowest state found from nine collinear starts. With the full k-points, and relaxed only where that promised a gain, the best other state, in which the share of Ni–Ni pairs that are opposed is all at 8.48 Å and none at 8.53 Å, lies within 0.1 meV per Ni of it.", "The electrons with a U may settle in several states, and this is the lowest that a search found in this cell. The orbitals with a U have less symmetry than the starting structure, and the atoms were free to follow.", "The ground state's band edges weren't searched for again with spin–orbit coupling, so its gap with that may be too wide."]}}